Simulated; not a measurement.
{"formula": "PrCo(CN)6", "space_group": "P6_3/mmc", "property": "electric field gradients and quadrupole couplings", "method": {"name": "r²SCAN", "program": "our DFT code", "known_error": "In our tests on 74 crystals, 83 quadrupole couplings of various elements lay typically 10% from the measured ones, and within 25% four times in five, though small ones can be far off."}, "notes": ["The gradients are for atoms at rest. Vzz is the tensor's principal value of largest size. A coupling is the size of eQVzz/h, for the isotope's tabulated quadrupole moment Q (Stone, IAEA, INDC(NDS)-0833, 2021).", "Any hyperfine field from the 4f moments of Pr is left out.", "The remaining notes are on the crystal's structure and ground state.", "Pr is calculated as trivalent, with its 4f electrons held in the core, so their moment and levels are left out. Its PAW file is pslibrary's, regenerated with an added f projector that was set by agreement with VASP.", "The gap in r²SCAN is usually too narrow, but the 4f levels that are left out, above all Pr's and Tb's, can really lie inside a wide gap, and make the real one narrower still.", "r²SCAN puts the magnetic metals Cr, Fe and Co too low in energy beside many of their compounds, so this crystal's energy above the hull may be too high."], "structure": {"cell": {"a": 7.628, "c": 13.257}, "sites": [["Pr", "2c", "1/3", "2/3", 0.25], ["Co", "2a", 0, 0, 0], ["C", "12k", 0.1151, 0.2302, 0.0816], ["N", "12k", 0.1861, 0.3722, 0.1329]], "relaxed_in": "r²SCAN", "starting_structure": "a calculated one from the Materials Project"}, "values": {"sites": {"Pr": {"Vzz_1e21_V_per_m2": null}, "Co": {"Vzz_1e21_V_per_m2": -0.117, "asymmetry": 0.0, "Vzz_axis": "along c", "isotope": "59Co", "quadrupole_coupling_size_MHz": 1.19, "highest_NQR_line_MHz": 0.255}, "C": {"Vzz_1e21_V_per_m2": -5.67, "asymmetry": 0.04}, "N": {"Vzz_1e21_V_per_m2": -5.47, "asymmetry": 0.01, "isotope": "14N", "quadrupole_coupling_size_MHz": 2.7, "highest_NQR_line_MHz": 2.03}}}, "ground_state": {"method": "r²SCAN", "program": "our DFT code", "energy_above_hull_meV_per_atom": 245, "magnetic_order_without_4f_moments": "none"}, "notes_on_the_results": {"notes": ["In 10²¹ V/m², Vzz comes out as −16.5 (asymmetry 0.00) at Pr. That isn't given as a value, since the 4f electrons are frozen as a round shell, which leaves out their own gradient.", "By Löwdin's projections, Co's d orbitals hold 7.60 electrons, and dxy + dx²−y² − (dxz + dyz)/2 − dz² is 0.00, with z along the axis of Vzz. These counts move charge from anions to cations, so they compare only between sites with like neighbours, and to about 0.03 electron. A positive imbalance makes Vzz more positive, but uneven p orbitals, which aren't counted, often outweigh it."]}, "run_times": {"this_property": ["Our DFT code, r²SCAN single point with electric field gradients (28 atoms, 75 k-points): 28 s on 4 vCPUs (AMD EPYC).", "Our DFT code, r²SCAN single point (28 atoms, 75 k-points): 39 s on 4 vCPUs (AMD EPYC).", "Together these used 4.5 vCPU-minutes."]}}